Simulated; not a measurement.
{"formula": "BaCoRuO5", "space_group": "P-1", "property": "orbital make-up of the electronic states", "method": {"name": "r²SCAN+U (U = 2.3 eV on Co), with Löwdin's projections of the states", "program": "our DFT code", "known_error": "In our tests on eleven compounds of Cr to Ni, VASP's U, which acts on other orbitals than our DFT code's, gave the d states 1 to 9 points more of the valence edge, in one made the lowest empty state another band's, and moved the d states' centre up by up to 0.4 eV and the anion's p down by up to 0.6 in the five where those were compared, while another choice of orbitals often changes a share by 10 to 60% of itself."}, "notes": ["Our DFT code projects the states on free atoms' orbitals, made orthogonal by Löwdin's method, and our own script averages over energy, so counts and shares are approximate.", "A shell's centre is the mean energy of the middle 80% of its filled states, over all its element's atoms, and its marks are the means around their 10% and 90% points. Its count includes its share of the bonds, so a formally empty shell has one too.", "What a shell has below the lowest energy that is counted, as in the 2s bands of N, O and F, is left out, so its count can be short.", "Energies are from the valence-band top, and states are counted down to −12 eV, or −17 for Ba 5p. A shell may have gaps between its marks, so its centre is a mean and needn't be a level. Weight in a distant band can pull a mark far out, and the centre too.", "The U lowers the filled states of the shell that it acts on and raises the empty ones, so these figures depend on its size.", "The shares of the highest filled and the lowest empty state are means over any states that are degenerate with them. Those within 0.3 eV can differ, since a flatter band nearby can outweigh that state.", "The rest of the states lies in shells that aren't named, such as most elements' outer s, or in no orbital, as between the atoms. Most metals' empty p shells aren't projected on, so their neighbours' counts and shares take in part of that weight.", "The empty d shell of Ba is projected on for the shares, and not for the counts.", "The d shell of Ba is wide enough to take in part of the neighbours' states, so its weight in the filled states can be too high.", "These states are calculated without spin–orbit coupling, which would split Ba 5p.", "The remaining notes are on the crystal's structure and ground state.", "r²SCAN+U can choose the wrong magnetic order, or give one to a crystal that really has none."], "caution": "The crystal's structure or ground state is in some doubt; see the notes after the results.", "values": {"filled_shells": {"Ba 5p": {"electrons_per_atom": 5.9, "centre_eV": -11.15, "lower_mark_eV": -11.4, "upper_mark_eV": -9.4}, "Co 3d": {"electrons_per_atom": 6.9, "centre_eV": -4.79, "lower_mark_eV": -7.1, "upper_mark_eV": -1.4}, "Ru 4d": {"electrons_per_atom": 5.5, "centre_eV": -4.48, "lower_mark_eV": -6.9, "upper_mark_eV": -0.8}, "O 2p": {"electrons_per_atom": 5.0, "centre_eV": -3.32, "lower_mark_eV": -6.4, "upper_mark_eV": -1.2}}, "shares_within_0.3_eV_of_the_valence_band_top_percent": {"O 2p": 53, "Ru 4d": 35, "Co 3d": 7, "Ba 5d": 2, "the rest": 3}, "shares_within_0.3_eV_of_the_conduction_band_bottom_percent": {"Ru 4d": 62, "O 2p": 32, "Ba 5d": 2, "Co 3d": 1, "the rest": 2}, "shares_of_the_highest_filled_state_percent": {"O 2p": 54, "Ru 4d": 40, "Ba 5d": 2, "Co 3d": 1, "the rest": 3}, "shares_of_the_lowest_empty_state_percent": {"Ru 4d": 67, "O 2p": 28, "Ba 5d": 2, "the rest": 2}, "other_spins_edge_below_the_valence_band_top_eV": 0.73, "other_spins_edge_above_the_conduction_band_bottom_eV": 0.29, "top_and_bottom_have_opposite_spins": true}, "structure": {"cell": {"a": 5.579, "b": 5.865, "c": 7.328, "alpha": 108.47, "beta": 97.26, "gamma": 109.05}, "sites": [["Ba", "2i", 0.3595, 0.693, 0.1911], ["Co", "2i", 0.3062, 0.6635, 0.6937], ["Ru", "1a", 0, 0, 0], ["Ru", "1b", 0, 0, 0.5], ["O", "2i", 0.0324, 0.1399, 0.7898], ["O", "2i", 0.0797, 0.7078, 0.8556], ["O", "2i", 0.2606, 0.8589, 0.5465], ["O", "2i", 0.2667, 0.3303, 0.5436], ["O", "2i", 0.3778, 0.2085, 0.115]], "relaxed_in": "r²SCAN+U (U = 2.3 eV on Co)", "starting_structure": "a calculated one from the Alexandria database"}, "ground_state": {"method": "r²SCAN+U", "program": "our DFT code", "energy_above_hull_meV_per_atom": 61, "magnetic_order": "ferrimagnetic"}, "notes_on_the_results": {"notes": ["The highest energy at which Ba 5p holds most of the states is −10.86 eV, and the next band begins 3.25 eV above that.", "The remaining notes are on the crystal's structure and ground state.", "The crystal's relaxation began in space group C2/c with 16 atoms in the primitive cell, and didn't keep that symmetry.", "The electrons with a U may settle in several states, and this is the lowest that a search found in this cell.", "The crystal has moments on Ru, which has no U, and in our tests on such compounds the gap in r²SCAN+U was typically a third of HSE06's.", "The ground state leaves out spin–orbit coupling, which is strong on Ru, and can change or remove the moments, and with them the order and any gap."]}, "run_times": {"this_property": ["Our DFT code, r²SCAN+U single point with density of states, 2 runs (32 atoms, 60 k-points, 480-point k-mesh for the density of states, spin-polarised): 5.7 to 6.0 min each on 16 vCPUs (AMD EPYC).", "Of these, the runs added for the analysis of the shells (methods run: r²SCAN+U) used 97 vCPU-minutes.", "Of these, the runs added for the analysis of the band edges (methods run: r²SCAN+U) used 91 vCPU-minutes.", "A calculation may also rest on runs that weren't added for it."]}}